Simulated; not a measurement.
{"property": "the formation energy and dipole of a step, from a vicinal face", "crystal": "TiN, in the rock salt structure", "terrace": "N-ended (111)", "step": "the open step along [11-2]", "vicinal_face": "(375)", "PBEsol_sizes_ang": {"terraces' width": 7.44, "step's period": 5.16, "step's height": 2.43}, "series": ["The open step along [11-2] on N-ended TiN(111), by the terraces' width", "The open step along [11-2] between N-ended (111) terraces, on the (375) faces of rock salt crystals, by the crystal"], "method": "Plane-wave PAW DFT in VASP 6.6.1, in r²SCAN+rVV10, PBEsol, RPBE and LDA, with the datasets N and Ti_pv (made for PBE), a cutoff of 500 eV and 0.3 eV of first-order Methfessel–Paxton smearing, from which the energies are extrapolated to none. In rVV10, b is 11.95. PBEsol relaxed the atoms, keeping their symmetry, until no force passed 0.008 eV/Å, with rough real-space projectors and 20 k-points in the whole zone. Each method's energy is a single point on that structure, stretched to the method's own bulk lattice, on 94 k-points in PBEsol and as dense a mesh in the others. Each slab's energy includes a small correction for the truncation of its Ewald sum. The runs have no spin. There is no spin–orbit, zero-point or thermal term. No reconstruction was tried, though some real faces and edges have one.", "definitions": "A vicinal face is a regular staircase of terraces and steps, each one layer high. The step's energy is the face's energy less that of its terraces, for each period or length of step, so it includes the steps' interaction at this spacing. The terraces' part is read from a straight line through the energies of relaxed flat slabs of 3 to 11 layers, whose single points have 1369 k-points, at as many Ti atoms for the area projected on the terrace. That fit, and the mean that gives the terrace's work function, weight the thicker slabs more. The edge can end at different rows of atoms, and 2 such endings are given, from the lowest in PBEsol up. Each is the one that lacks fewest neighbours for its composition, of those in which each of the layer's planes ends in a whole row. Compositions that are off by 1.5 atoms or more in each period weren't tried, nor edges with a singly bonded atom. No edge with partly filled rows or swapped atoms was tried. An edge with more or less N has an energy that depends on the chemical potentials. It's given midway between the limits that the pure elements set at 0 K (with N as N₂ gas), and at each limit, though other compounds may narrow that range. This terrace's planes have each element in turn, and a layer is one of each. Its surface energy is given at the midway potentials too, where its other ending may be the lower. The dipole is the fall in the work function from the flat terrace's, times the face's area for each period of step and the vacuum's permittivity, and is positive with its positive end outward. Each slab was cut from the bulk crystal with a centre of inversion, so that its two faces are alike, and no atom is held. Lengths are in Å, and atoms are listed from the outermost in. Neighbours are those within 2.53 Å as cut. An atom's move and the mean change in its distances to them are from the slab as cut. Its d centre is the mean energy of its filled d states, relative to the Fermi level.", "known_errors": "This method missed our check against 13 measured step energies, some of which are free energies at high temperature. r²SCAN+rVV10's median error was 17% (PBEsol 11%, LDA 14%, RPBE 41%), within our mark of 20%, but only 61% of clearly different pairs came in the right order, where we asked for 80%. Its eight values on Cu, Ag, Pt and Pb were all within 20%, and two on TiN(100) within 31%. On Nb(110) it was five times the measured value, whose surface probably held oxygen. Its dipoles were 28% under the measured one on Cu(111), and 76% under on Pt(111). In PBEsol tests, steps' energies on Cu(111), Cu(100), Ru(0001), Mo(110) and Ir(111) stayed within ±1.5% in slabs 16 to 24 Å thick. Al's were up to 17% higher at 18 Å than at 24 Å with a denser k-mesh and wider smearing, and their dipoles were up to 3.5 times as large, or of the other sign. From 24 to 36 Å, four of Al's then stayed within ±3%, though their dipoles still moved by 10 to 28%. One on Ir(110) varied by ±9% from 18 to 30 Å, one on Pb(100) by ±10% from 18 to 24 Å, and one on Pb(111) by ±13% from 18 to 36 Å. On wide terraces of Cu and Ag, a k-mesh 1.7 times as dense each way moved them by 1 to 3%. Relaxing in each method moved those on Cu, Ru, Mo and TiN(100) by at most 0.5%. None of 13 steps found a lower structure when shaken in a cell twice as long.", "endings": [{"ending": "the first, in which the atom with fewest neighbours is N, with 3, and each period has 1 fewer N atom than the crystal and its terraces would have", "step_energy_meV_per_period": {"r²SCAN+rVV10": -1020, "PBEsol": -1645, "RPBE": -1456, "LDA": -1705}, "step_energy_meV_per_ang": {"r²SCAN+rVV10": -196.7, "PBEsol": -318.9, "RPBE": -277.7, "LDA": -333.0}, "agreement": "The methods agree on its sign, and their range is 47% of their mean.", "step_energy_at_the_Ti-rich_limit_meV_per_period": {"r²SCAN+rVV10": -3066, "PBEsol": -3588, "RPBE": -2990, "LDA": -3883}, "step_energy_at_the_N-rich_limit_meV_per_period": {"r²SCAN+rVV10": 1026, "PBEsol": 299, "RPBE": 79, "LDA": 473}, "changes_in_PBEsol's_energy_per_period_in_numerical_checks": {"a slab about 13 Å thick in place of 18": "-22 meV (1%)", "a k-mesh about 1.25 times as coarse each way": "+0 meV (0%)", "the two flat slabs of the nearest thicknesses in place of the line through all": "-4 meV (0%)"}, "trial_with_spin": "In r²SCAN+rVV10, on the relaxation's k-mesh and begun with 1 μB on each transition-metal atom, the thinner slab kept no moment over 0.05 μB.", "vicinal_face's_surface_energy_J_per_m2": {"r²SCAN+rVV10": 2.968, "PBEsol": 3.006, "RPBE": 2.239, "LDA": 3.313}, "vicinal_face's_work_function_eV": {"PBEsol": 4.79, "RPBE": 4.6, "LDA": 5.08}, "step_dipole_debye_per_period": {"PBEsol": 2.401, "RPBE": 2.452, "LDA": 2.36}, "left_out": "That work function and the dipole aren't given in r²SCAN+rVV10, where the runs met their tolerance on the energy before the densities had settled enough for those.", "change_in_PBEsol's_dipole_on_the_thinner_slab": "-0.032 debye (1%)", "in_PBEsol": {"missing_neighbours_per_period_beyond_the_terraces'": 0.0, "fall_in_the_step's_energy_by_relaxation_meV_per_period": -2404, "slab": {"face": "(375)", "atoms": {"N": 39, "Ti": 36}, "thickness_in_the_terrace's_layers": 7.2, "cell_ang": [[5.157, 0.0, 0.0], [0.86, 7.831, 0.0], [0.0, 0.0, 29.6]], "upper_face's_atoms_that_lack_neighbours": ["N at 3.00 7.56 23.40; 3 neighbours; moved by +0.00 +0.25 -0.18; bonds -8.3%", "N at 5.54 6.02 22.97; 3 neighbours; moved by -0.05 +0.13 -0.15; bonds -9.4%", "Ti at 1.39 1.31 22.63; 4 neighbours; moved by +0.10 +0.04 -0.25; bonds -7.6%; d centre -3.71 eV", "N at 3.01 4.56 22.49; 3 neighbours; moved by +0.00 +0.07 -0.17; bonds -9.3%", "Ti at 4.61 7.58 22.36; 5 neighbours; moved by -0.12 -0.11 -0.07; bonds -3.7%; d centre -3.71 eV", "N at 0.48 3.02 22.10; 4 neighbours; moved by +0.05 -0.05 -0.10; bonds -3.9%", "N at 2.98 1.65 21.65; 5 neighbours; moved by -0.03 +0.00 -0.08; bonds -1.9%"]}}}, {"ending": "the second, in which the atom with fewest neighbours is N, with 2, and each period has no excess of either element", "step_energy_meV_per_period": {"r²SCAN+rVV10": 1076, "PBEsol": 950, "RPBE": 774, "LDA": 1020}, "step_energy_meV_per_ang": {"r²SCAN+rVV10": 207.5, "PBEsol": 184.3, "RPBE": 147.7, "LDA": 199.1}, "agreement": "The methods agree on its sign, and their range is 32% of their mean.", "changes_in_PBEsol's_energy_per_period_in_numerical_checks": {"a slab about 13 Å thick in place of 18": "+3 meV (0%)", "a k-mesh about 1.25 times as coarse each way": "-2 meV (0%)", "the two flat slabs of the nearest thicknesses in place of the line through all": "-10 meV (1%)"}, "trial_with_spin": "In r²SCAN+rVV10, on the relaxation's k-mesh and begun with 1 μB on each transition-metal atom, the thinner slab kept no moment over 0.05 μB.", "vicinal_face's_surface_energy_J_per_m2": {"r²SCAN+rVV10": 3.79, "PBEsol": 4.036, "RPBE": 3.095, "LDA": 4.41}, "vicinal_face's_work_function_eV": {"r²SCAN+rVV10": 6.44, "PBEsol": 6.33, "RPBE": 6.12, "LDA": 6.61}, "step_dipole_debye_per_period": {"r²SCAN+rVV10": 0.816, "PBEsol": 0.754, "RPBE": 0.769, "LDA": 0.736}, "change_in_PBEsol's_dipole_on_the_thinner_slab": "-0.024 debye (3%)", "in_PBEsol": {"missing_neighbours_per_period_beyond_the_terraces'": 2.0, "fall_in_the_step's_energy_by_relaxation_meV_per_period": -754, "slab": {"face": "(375)", "atoms": {"N": 40, "Ti": 35}, "thickness_in_the_terrace's_layers": 7.0, "cell_ang": [[5.157, 0.0, 0.0], [0.86, 7.831, 0.0], [0.0, 0.0, 30.0]], "upper_face's_atoms_that_lack_neighbours": ["N at 3.49 0.36 23.82; 2 neighbours; moved by +0.05 +0.17 -0.19; bonds -14.9%", "N at 1.68 6.86 23.38; 3 neighbours; moved by -0.04 +0.25 -0.17; bonds -9.5%", "Ti at 5.02 0.65 22.98; 5 neighbours; moved by -0.14 +0.08 +0.12; bonds -1.9%; d centre -3.20 eV", "N at 4.30 5.35 22.92; 3 neighbours; moved by +0.00 +0.16 -0.16; bonds -9.3%", "N at 1.74 3.90 22.45; 3 neighbours; moved by +0.02 +0.13 -0.18; bonds -9.5%", "N at 4.37 2.39 21.98; 4 neighbours; moved by +0.07 +0.04 -0.18; bonds -4.7%", "N at 1.72 0.99 21.55; 5 neighbours; moved by +0.00 +0.05 -0.16; bonds +0.6%"]}}}], "terrace's_surface_energy_J_per_m2": {"r²SCAN+rVV10": 3.543, "PBEsol": 3.849, "RPBE": 2.943, "LDA": 4.207}, "terrace's_work_function_eV": {"r²SCAN+rVV10": 7.19, "PBEsol": 7.03, "RPBE": 6.82, "LDA": 7.31}, "crystal's_formation_energy_eV_per_formula_unit": {"r²SCAN+rVV10": -4.09, "PBEsol": -3.89, "RPBE": -3.07, "LDA": -4.36}, "bulk_lattices_ang": {"r²SCAN+rVV10": {"a": 4.235}, "PBEsol": {"a": 4.211}, "RPBE": {"a": 4.28}, "LDA": {"a": 4.181}}, "doubts": ["Some of these results are doubtful; see the notes after them."], "notes_on_the_results": {"doubts": ["Of the second ending: The single points leave forces of up to 0.44 eV/Å in r²SCAN+rVV10 and 0.58 eV/Å in RPBE, so relaxing further in those methods would change the energy more than usual. A distance between neighbours changes by 16% as the (375) slab relaxes, so its energy may include a rearrangement that the flat slabs can't make.", "The energy is negative in r²SCAN+rVV10, PBEsol, RPBE and LDA, by which the unreconstructed terrace may be unstable against forming steps."]}, "run_times": ["r²SCAN+rVV10 fit of a bulk lattice, in VASP, 2 runs (2 atoms): 189 to 1,588 s each on 16 vCPUs (AMD EPYC).", "PBEsol fit of a bulk lattice, in VASP, 2 runs (2 atoms): 48 to 453 s each on 16 vCPUs (AMD EPYC).", "RPBE fit of a bulk lattice, in VASP, 2 runs (2 atoms): 60 to 341 s each on 16 vCPUs (AMD EPYC).", "LDA fit of a bulk lattice, in VASP, 2 runs (2 atoms): 68 to 409 s each on 16 vCPUs (AMD EPYC).", "PBEsol relaxation of a slab, in VASP, 4 runs (53 to 75 atoms): 2,476 to 6,728 s each on 32 vCPUs (AMD EPYC).", "r²SCAN+rVV10 single point of a slab, in VASP, 4 runs (53 to 75 atoms): 905 to 11,786 s each on 32 vCPUs (AMD EPYC, Intel Xeon).", "PBEsol relaxation of a slab, in VASP, 9 runs (7 to 23 atoms): 176 to 2,213 s each on 16 vCPUs (AMD EPYC, Intel Xeon).", "r²SCAN+rVV10 single point of a slab, in VASP, 10 runs (7 to 23 atoms): 245 to 2,651 s each on 16 vCPUs (AMD EPYC).", "r²SCAN+rVV10 fit of a bond length, in VASP (2 atoms): 509 s on 16 vCPUs (AMD EPYC).", "PBEsol single point of a slab, in VASP, 6 runs (53 to 75 atoms): 2,798 to 6,991 s each on 32 vCPUs (AMD EPYC).", "PBEsol single point of a slab, in VASP, 10 runs (7 to 23 atoms): 128 to 1,113 s each on 16 vCPUs (AMD EPYC, Intel Xeon).", "PBEsol fit of a bond length, in VASP (2 atoms): 61 s on 16 vCPUs (AMD EPYC).", "RPBE single point of a slab, in VASP, 2 runs (75 atoms): 5,763 to 6,597 s each on 32 vCPUs (AMD EPYC).", "RPBE single point of a slab, in VASP, 13 runs (7 to 23 atoms): 121 to 1,559 s each on 16 vCPUs (AMD EPYC, Intel Xeon).", "RPBE fit of a bond length, in VASP (2 atoms): 78 s on 16 vCPUs (AMD EPYC).", "LDA single point of a slab, in VASP, 2 runs (75 atoms): 5,243 to 8,707 s each on 32 vCPUs (AMD EPYC).", "LDA single point of a slab, in VASP, 10 runs (7 to 23 atoms): 123 to 1,494 s each on 16 vCPUs (AMD EPYC).", "LDA fit of a bond length, in VASP (2 atoms): 56 s on 16 vCPUs (AMD EPYC)."]}